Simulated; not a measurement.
{"formula": "Ag3FeBr6", "space_group": "P2_1", "property": "magnetic ground state among collinear orders", "method": {"name": "r²SCAN+U+rVV10 (U = 2.5 eV on Fe)", "program": "dft", "known_error": "On oxides and halides with a U in our tests, it told rightly whether a magnet has a net moment or is an antiferromagnet in 158 of 184, missed measured ordered moments by 0.3 μB on average, and gave an order to 10 of 11 that really have none. Its competing phases and elements may have used any of our builds. Put on one zero, their energies agreed within 0.13 meV per atom in nine of ten, but about one magnetic run in fifty ended in another state."}, "notes": ["The moments are spins alone, and a site's is that within a sphere whose radius is about 0.4 of its atom's shortest bond.", "A label such as Br2 counts that element's sites, in the structure's order.", "In our tests on five chlorides and bromides, the gap in r²SCAN with a U was up to 1.5 eV too narrow."], "caution": "Some of these results are doubtful; see the notes after them.", "values": {"magnetic_order": "antiferromagnetic", "kind_of_order_is_decided_in_this_method": true, "net_moment_μB_per_formula_unit": 0.0, "site_moments_μB": {"Fe": [3.84, -3.84], "Br2": [0.14, -0.14], "Br4": [0.12, -0.12], "Br5": [0.12, -0.12], "Br6": [0.11, -0.11]}, "list_of_orders": [{"order": "the ground state's order (spins opposed in none of the Fe–Fe pairs at 5.64 Å, all at 6.90 Å and all at 6.99 Å)", "energy_meV_per_magnetic_atom": -5.8}, {"order": "spins opposed in all of the Fe–Fe pairs at 5.64 Å, half at 6.90 Å and half at 6.99 Å", "energy_meV_per_magnetic_atom": -5.1}, {"order": "spins opposed in none of the Fe–Fe pairs at 5.64 Å, half at 6.90 Å and all at 6.99 Å", "energy_meV_per_magnetic_atom": -4.7}, {"order": "spins opposed in none of the Fe–Fe pairs at 5.64 Å, all at 6.90 Å and none at 6.99 Å", "energy_meV_per_magnetic_atom": -4.2}, {"order": "parallel spins", "energy_meV_per_magnetic_atom": 0}]}, "structure": {"cell": {"a": 9.317, "b": 5.643, "c": 10.947, "beta": 107.5}, "sites": [["Ag", "2a", 0.1377, 0.2007, 0.5373], ["Ag", "2a", 0.1501, 0.6883, 0.8002], ["Ag", "2a", 0.3796, 1, 0.7519], ["Fe", "2a", 0.319, 0.945, 0.2061], ["Br", "2a", 0.1425, 0.1986, 0.795], ["Br", "2a", 0.1661, 0.6883, 0.0537], ["Br", "2a", 0.178, 0.6956, 0.5536], ["Br", "2a", 0.1788, 0.2126, 0.2921], ["Br", "2a", 0.4733, 0.7291, 0.383], ["Br", "2a", 0.4739, 1.1467, 0.102]], "relaxed_in": "r²SCAN+U+rVV10 (U = 2.5 eV on Fe)", "starting_structure": "a calculated one from the Alexandria database"}, "ground_state": {"method": "r²SCAN+U+rVV10", "program": "dft", "energy_above_hull_meV_per_atom": 50}, "notes_on_the_results": {"notes": ["By their coarse meshes of k-points, the list's energies can be several meV off.", "The crystal's relaxation moved far from the starting structure.", "Spins are parallel out to 5.64 Å, and opposed in all of the Fe–Fe pairs at 6.90 Å and in all at 6.99 Å. The spins form alternating (001) layers, 4.3 to 6.1 Å apart.", "This is the lowest state found from 15 collinear starts. The list's distances and energies, per Fe, are from rougher runs with fewer k-points, on the structure relaxed from parallel spins. With the full k-points, and relaxed only where that promised a gain, this state lies 5.8 meV per Fe below parallel spins. Relaxing this order promised next to no gain, so its structure is the one to which the parallel start relaxed. The list leaves out further states, from −2.8 up."]}}